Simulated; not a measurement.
{"formula": "CuScSeS", "space_group": "C2/m", "property": "relaxed structure and formation energy", "method": {"name": "r²SCAN", "program": "dft", "known_error": "On compounds other than oxides and halides in our tests, it missed measured formation enthalpies by 0.06 eV per atom and volumes by 1.6% on average. Its competing phases and elements may have used any of our builds. Put on one zero, their energies agreed within 0.13 meV per atom in nine of ten, but about one magnetic run in fifty ended in another state."}, "notes": ["A learned potential took the relaxation's first steps, and DFT finished it. No distortion of lower symmetry was looked for, except any that an order of spins or orbitals brings, so the crystal may be unstable against one.", "The hull is built from a list of measured and predicted phases of these elements, in the same method. Most of those were relaxed by a learned potential and then loosely by DFT, which in a few left the potential's cell as it was.", "In our tests the cohesive energies of 22 transition metals missed by 0.4 eV per atom on average, and a compound carries its elements' errors in proportion.", "The formation energy is relative to fcc Cu, hcp Sc (ferromagnetic in r²SCAN, unlike the real metal; the moments lower that metal by about 40 meV per Sc atom), trigonal Se and orthorhombic S₈.", "Our list of phases has no other structure of this formula, so none was compared.", "r²SCAN puts Cu's and Ag's filled d levels too high, so such a compound's gap is typically 0.6 to 1.1 eV too narrow, and can close."], "values": {"formation_energy_eV_per_atom": -1.393, "energy_above_hull_meV_per_atom": 1, "cohesive_energy_eV_per_atom": 4.74, "band_gap_eV": 1.01, "gap_is_direct": false, "least_direct_gap_eV": 1.11, "density_g_per_cm3": 4.65, "volume_Å3_per_atom": 19.59, "magnetic_order": "none", "dimensions_of_bonding": 3, "is_polar": false, "nearest_neighbours_Å": {"Cu–S": 2.3, "Cu–Se": 2.41, "Sc–S": 2.56}, "neighbours": {"Cu": "2 S at 2.30 Å, 2 Se at 2.41 and 2.49 Å, 1 Cu at 2.76 Å and 3 Sc (1 at 3.08 and 2 at 3.19 Å) [CuS₂Se₂ tetrahedron]", "Sc": "3 S (1 at 2.56 and 2 at 2.61 Å), 3 Se (2 at 2.70 and 1 at 2.76 Å), 3 Cu (1 at 3.08 and 2 at 3.19 Å) and 4 Sc (2 at 3.67 and 2 at 3.78 Å) [ScS₃Se₃ octahedron, angles 88 to 94°]", "Se": "2 Cu at 2.41 and 2.49 Å and 3 Sc (2 at 2.70 and 1 at 2.76 Å)", "S": "2 Cu at 2.30 Å (111° apart) and 3 Sc (1 at 2.56 and 2 at 2.61 Å)"}, "lowest_mixture_of_other_formulas": [{"formula": "CuScS2", "space_group": "P3m1", "share_of_atoms": 0.5, "formation_energy_eV_per_atom": -1.493, "structure_is_from": "the Materials Project"}, {"formula": "CuScSe2", "space_group": "C2/m", "share_of_atoms": 0.5, "formation_energy_eV_per_atom": -1.293, "structure_is_from": "the Materials Project"}], "energy_above_that_mixture_meV_per_atom": 1}, "structure": {"cell": {"a": 13.948, "b": 3.779, "c": 6.601, "beta": 115.74}, "sites": [["Cu", "4i", 0.0648, 0, 0.3909], ["Sc", "4i", 0.2534, 0, 0.2649], ["Se", "4i", 0.1269, 0, 0.8069], ["S", "4i", 0.3655, 0, 0.6914]], "relaxed_in": "r²SCAN", "before_relaxation": {"source": "a calculated one, made by putting other elements into a structure from the Materials Project or the Crystallography Open Database and relaxing it with the learned potential PET-OMat", "space_group": "C2/m", "cell": {"a": 14.064, "b": 3.779, "c": 6.621, "beta": 116.22}, "sites": [["Cu", "4i", 0.0668, 0, 0.3918], ["Sc", "4i", 0.2559, 0, 0.2693], ["Se", "4i", 0.1264, 0, 0.8085], ["S", "4i", 0.3653, 0, 0.6974]]}}, "notes_on_the_results": {"notes": ["Through its 2 Se and 2 S, Cu shares edges with 1 Cu and 3 Sc, and corners with 2 Cu (Cu–S–Cu 111°) and 6 Sc. Through its 3 Se and 3 S, Sc shares edges with 3 Cu and 6 Sc, and corners with 6 Cu.", "No moments survive from a start with parallel spins.", "The band gap is indirect, from Γ to the zone-boundary point k = (0.5, 0.5, −0.5). The least direct gap lies at Γ. Here k is in the reciprocal axes of the conventional cell."]}, "run_times": {"relaxation_and_ground_state": ["The learned potential PET-MAD, first guess at the structure, which DFT may not use (8 atoms): 15 s on 4 vCPUs (AMD EPYC).", "r²SCAN single point, 2 runs (8 atoms): 13 s (60 k-points, spin-polarised) and 13 s (240 k-points) on 4 vCPUs (AMD EPYC).", "r²SCAN relaxation (8 atoms, 60 k-points, 5 steps): 13 s on 4 vCPUs (AMD EPYC).", "r²SCAN single point with band energies, 2 runs (8 atoms, 60 k-points): 11 s (bands at 13 k-points) and 14 s (bands at 112 k-points) on 4 vCPUs (AMD EPYC).", "Together these used 5.3 vCPU-minutes."]}}